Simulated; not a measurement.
{"formula": "HfV6Sn4", "space_group": "R-3m", "property": "magnetic ordering temperature, exchange couplings and magnons", "method": {"name": "r²SCAN linear response, with a classical Monte Carlo", "program": "The DFT code and UppASD 6.0.2"}, "notes": ["The spins are turned slightly, with all the electrons free to relax, and the energy is mapped on E = −Σ J e·e over pairs of unit vectors, so a positive J favours parallel spins.", "The model leaves out anisotropy, which can hold a collinear order against a small gain.", "The Curie–Weiss temperature is much rougher than an ordering temperature, and can have the wrong sign where couplings compete.", "A coupling's neighbours are the number of such pairs that an atom of its first site has, on average.", "The values leave out spin–orbit coupling.", "The remaining notes are on the crystal's structure and ground state.", "r²SCAN can give a metal moments that are too large, or that the real one lacks, and can choose the wrong order."], "caution": "Some of these results are doubtful; see the notes after them.", "values": {"curie_temperature_K": null, "mean_field_temperature_K": null, "curie_weiss_temperature_K": -979, "model_keeps_the_order": false, "magnon_bandwidth_meV": null, "mean_spins_with_what_they_induce_μB": {"V": 0.79}, "chief_couplings": [{"pair": "V–V", "distance_Å": 2.52, "neighbours": 1.33, "spins": "opposed", "J_meV": -80.0}, {"pair": "V–V", "distance_Å": 2.52, "neighbours": 0.667, "spins": "parallel", "J_meV": -59.6}, {"pair": "V–V", "distance_Å": 2.97, "neighbours": 1.33, "spins": "opposed", "J_meV": -28.8}, {"pair": "V–V", "distance_Å": 2.97, "neighbours": 0.667, "spins": "parallel", "J_meV": -19.3}, {"pair": "V–V", "distance_Å": 3.04, "neighbours": 1.33, "spins": "opposed", "J_meV": -30.2}, {"pair": "V–V", "distance_Å": 3.04, "neighbours": 0.667, "spins": "parallel", "J_meV": -15.7}, {"pair": "V–V", "distance_Å": 3.95, "neighbours": 0.333, "spins": "parallel", "J_meV": -23.0}, {"pair": "V–V", "distance_Å": 3.95, "neighbours": 0.667, "spins": "parallel", "J_meV": -7.6}, {"pair": "V–V", "distance_Å": 5.05, "neighbours": 2.67, "spins": "opposed", "J_meV": -3.0}, {"pair": "V–V", "distance_Å": 5.05, "neighbours": 1.33, "spins": "parallel", "J_meV": -1.5}, {"pair": "V–V", "distance_Å": 5.36, "neighbours": 4, "spins": "67% opposed", "J_meV": {"from": -3.2, "to": -2.1}}, {"pair": "V–V", "distance_Å": 5.49, "neighbours": 2.67, "spins": "parallel", "J_meV": 6.5}, {"pair": "V–V", "distance_Å": 5.49, "neighbours": 1.33, "spins": "parallel", "J_meV": 3.3}, {"pair": "V–V", "distance_Å": 5.49, "neighbours": 2, "spins": "parallel", "J_meV": -0.5}, {"pair": "V–V", "distance_Å": 8.02, "neighbours": 0.667, "spins": "parallel", "J_meV": -4.3}, {"pair": "V–V", "distance_Å": 8.02, "neighbours": 1.33, "spins": "opposed", "J_meV": -1.4}]}, "structure": {"cell": {"a": 5.494, "c": 21.807}, "sites": [["Hf", "3a", 0, 0, 0], ["V", "18h", 0.1531, 0.8469, 0.4389], ["Sn", "6c", 0, 0, 0.1298], ["Sn", "6c", 0, 0, 0.3296]], "relaxed_in": "r²SCAN", "starting_structure": "a calculated one from the Open Quantum Materials Database"}, "ground_state": {"method": "r²SCAN", "program": "dft", "energy_above_hull_meV_per_atom": 55, "magnetic_order": "ferrimagnetic", "kind_of_order_is_decided_in_this_method": false}, "notes_on_the_results": {"notes": ["In this calculation it is a metal.", "All of one atom's couplings add up to: V +147 meV. In such a sum each counts as positive where it favours this order. The model fades them out between 12 and 24 Å, and each sum is of the faded ones, though the chief couplings are given whole. Pairs that the crystal's symmetry relates have different couplings in this order, which no Heisenberg model on a rigid lattice would give. One cause may be that the order strains the cell, so that the pairs' lengths differ from those listed by up to 0.07 Å. The couplings are therefore averaged, and then add up to: V +99.1 meV. In the model, parallel spins lie 190 meV per spin above this order, with the structure held.", "Cooled in UppASD, the model ends in a spiral or canted state, 24 meV per spin below this order. That gain is 32.4% of the cooled state's energy. In that state the V–V pairs at 2.52 Å that are parallel in this order have a mean cosine of −0.50, and the V–V pairs at 2.52 Å that are opposed in this order have a mean cosine of −0.50. That is for the averaged couplings. With those that were calculated, a small turn lowers this order's energy markedly, so a canted state or another order may lie lower.", "In a classical Monte Carlo (UppASD) the cooled state orders at 231 K, against 567 K in mean field. Since that state isn't the collinear order that was calculated, neither of its temperatures is given as a value. Couplings from small turns may not hold so far from the calculated order, so they suggest only that turning some spins would lower it. Moments this small change their size as they turn, which the model leaves out, so the temperatures may be wrong by a factor of two or more. In a ferrimagnet the Curie–Weiss temperature describes only the susceptibility far above the transition, and says little about the transition itself.", "The response is on a k-mesh of 486 points, with a smearing of 0.1 eV.", "A metal's distant couplings converge slowly. In our test on 142 metals of up to 16 atoms, by the force theorem, a k-mesh 1.5 times as fine, with the couplings faded out by 36 Å, changed the mean-field temperature by a median 1%. It changed those stiffnesses and magnon speeds that we would give as values by a median 3%, and one in ten by over 14%, and it reversed the order's stability against small turns in 9 of the metals.", "The remaining notes are on the crystal's structure and ground state.", "The magnetic order is undecided, since the lowest states are too close to rank with confidence.", "In its magnetic order, a distortion strains the crystal by up to 0.4% and shifts atoms by up to 0.03 Å, which is averaged out in the structure that is given."]}, "run_times": {"this_property": ["r²SCAN single point (11 atoms, 75 k-points, spin-polarised, light settings): 16 s on 4 vCPUs (AMD EPYC).", "r²SCAN single point with exchange couplings (11 atoms, 486 k-points, spin-polarised): 7.2 min on 16 vCPUs (Intel Xeon).", "UppASD, classical Heisenberg Monte Carlo temperature scan with the model's ground state (6 spins and 5,506 couplings per cell, supercells of some thousands of spins): 16 min on 4 vCPUs (AMD EPYC).", "Together these used 3.0 vCPU-hours."]}}